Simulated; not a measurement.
{"material": "amorphous Dy₂Si₂O₇ on SiGe₃", "family": "amorphous insulators on silicon, germanium and other cubic channels", "design": {"channel": "SiGe3", "host": "Dy", "guest": "Si", "share": 0.5, "nitrogen": 0}, "what": "one periodic stack of amorphous Dy₂Si₂O₇ and SiGe₃(001), with two interfaces", "formula": "Dy22Ge64O93Si46", "method": "A stack is periodic, with two abrupt interfaces on SiGe₃(001), and has no native oxide, interlayer, hydrogen or fixed charge. The insulator has just enough extra anions to take the electrons of the faces' cut bonds. The channel is an unstrained, ordered cell of eight atoms, and not a random alloy. The insulator was melted and quenched between the faces by the learned potential PET-MAD, with every mass set to 25 u, under restraints that keep the channel whole, its back bonds free of anions, the anions apart and the film unpolarised. Then r²SCAN relaxed it for up to about eight steps at one k-point, with the channel's inner planes held, and lined up the two sides by the potentials at their atoms. The insulator's edges are medians over 6 cells of the glass alone, which PET-MAD quenched and r²SCAN relaxed. They are from PBE0 with 1/ε∞ of exact exchange, in one snapshot of PET-MAD's zero-point and 300 K vibrations. The channel's edges are HSE06's at r²SCAN's lattice, with the valence edge raised as spin–orbit coupling raises r²SCAN's. The code is our DFT code, but for the channel's lattice and spin–orbit shift and the glass's ε∞, which are VASP's.", "check_against_measurements": {"summary": "This method failed its check, against internal photoemission from one group on 12 channels and photoemission from seven groups on silicon. Between channels, a change in the insulator's conduction edge over the channel's valence edge was 0.68 eV off (root mean square), where 0.5 was allowed and predicting no change gives 0.70. A change of insulator was 0.69 eV off for electrons, against 0.64, and 0.87 for holes, against 0.92. Without silica, both were about twice as far off as predicting no change. Against internal photoemission, the conduction edges of insulators other than silica lay 0.5 eV too low on silicon, on average, and 0.5 eV too high on germanium. Barriers for holes were 0.7 eV too high on average, and Al₂O₃'s and HfO₂'s on silicon 0.9 to 2.3 eV too high. Nine of the alloy channels weren't compared, SiGe among them. The channel's gap, which the barrier for electrons subtracts, is unchecked, as are the density, the permittivity and the bonds.", "properties": {}}, "known_limit": "Where our DFT code holds a lanthanide's 4f shell in the core, it uses pslibrary's PAW files with an added f projector. That projector was set by agreement with VASP, so a repeat in VASP isn't wholly independent.", "caveats": ["The potential feels no long-range field, and it sets where the ions near the interface end up, and so the interface's dipole. Melting eight pairs again in r²SCAN moved their mean barriers by up to 0.7 eV, and the standard errors leave that out.", "A stack has a gap if r²SCAN gives it over 0.3 eV at its one k-point. The others are averaged in, and the mean is unsound if they are the majority.", "The learned potential treated Dy as Y. DFT has Dy with its 4f shell in the core, so the edges leave out any 4f levels.", "By our own rule, a cell is partly crystallised if its cations' strongest Bragg peak is over half a perfect crystal's. Glassy ones have 0.15 to 0.4 of it, and some lie between.", "The hybrid's gaps of these glasses can miss those of real films by about 2 eV either way. Silica's is 9.9 eV against a measured 8.9 (Afanas'ev and Stesmans, 2000)."], "this_stack": {"electron_barrier_ev": 3.184, "hole_barrier_ev": 3.259, "r2scan_gap_at_one_k_point_ev": 0.712}, "mean_of_all_stacks": {"electron_barrier_ev": 3.109, "hole_barrier_ev": 3.332, "percent_with_a_gap": 90.0}, "partly_crystallised": false, "strongest_bragg_peak_of_the_cations": 0.217, "mean_atom_of_the_channel_faces": {"bonds_to_insulator_anions": 2.125, "bonds_to_insulator_cations": 0.0, "bonds_along_the_face": 0.0, "share_with_under_four_bonds": 0.062}, "largest_force_left_ev_angstrom": 0.743, "quench_ps": 13.8, "structure_from_learned_potential": {"lattice_angstrom": [[11.229, 0.0, 0.0], [0.0, 11.229, 0.0], [0.0, 0.0, 30.91]], "sites_fractional": [["Ge", 0.0114, 0.0345, 0.4509], ["Ge", 0.2243, 0.2363, 0.4438], ["Ge", 0.0443, 0.5355, 0.4519], ["Ge", 0.2386, 0.7536, 0.4453], ["Ge", 0.4511, 0.9554, 0.4652], ["Ge", 0.707, 0.2643, 0.4637], ["Ge", 0.5161, 0.5174, 0.4503], ["Ge", 0.718, 0.7311, 0.4499], ["Ge", 0.3693, 0.1056, 0.4103], ["Ge", 0.3691, 0.6227, 0.406], ["Ge", 0.8474, 0.1349, 0.4139], ["Ge", 0.8767, 0.6251, 0.4107], ["Si", 0.1256, 0.387, 0.4027], ["Si", 0.1194, 0.8898, 0.4053], ["Si", 0.625, 0.3821, 0.4055], ["Si", 0.6079, 0.8797, 0.4116], ["Si", 0.2485, 0.9977, 0.3613], ["Si", 0.2524, 0.4992, 0.3605], ["Si", 0.7411, 0.9976, 0.3667], ["Si", 0.7542, 0.5009, 0.3637], ["Ge", 0.9905, 0.2516, 0.3655], ["Ge", 0.997, 0.7542, 0.3643], ["Ge", 0.4975, 0.2463, 0.3658], ["Ge", 0.4989, 0.7516, 0.3635], ["Ge", 0.1264, 0.1236, 0.3179], ["Ge", 0.3736, 0.3764, 0.3179], ["Ge", 0.1264, 0.6236, 0.3179], ["Ge", 0.3736, 0.8764, 0.3179], ["Ge", 0.6264, 0.1236, 0.3179], ["Ge", 0.8736, 0.3764, 0.3179], ["Ge", 0.6264, 0.6236, 0.3179], ["Ge", 0.8736, 0.8764, 0.3179], ["Ge", 0.0014, 0.9986, 0.2715], ["Ge", 0.2486, 0.2514, 0.2715], ["Ge", 0.0014, 0.4986, 0.2715], ["Ge", 0.2486, 0.7514, 0.2715], ["Ge", 0.5014, 0.9986, 0.2715], ["Ge", 0.7486, 0.2514, 0.2715], ["Ge", 0.5014, 0.4986, 0.2715], ["Ge", 0.7486, 0.7514, 0.2715], ["Ge", 0.3736, 0.1236, 0.226], ["Ge", 0.3736, 0.6236, 0.226], ["Ge", 0.8736, 0.1236, 0.226], ["Ge", 0.8736, 0.6236, 0.226], ["Si", 0.1264, 0.3764, 0.226], ["Si", 0.1264, 0.8764, 0.226], ["Si", 0.6264, 0.3764, 0.226], ["Si", 0.6264, 0.8764, 0.226], ["Si", 0.2486, 0.9986, 0.1816], ["Si", 0.2486, 0.4986, 0.1816], ["Si", 0.7486, 0.9986, 0.1816], ["Si", 0.7486, 0.4986, 0.1816], ["Ge", 0.0014, 0.2514, 0.1816], ["Ge", 0.0014, 0.7514, 0.1816], ["Ge", 0.5014, 0.2514, 0.1816], ["Ge", 0.5014, 0.7514, 0.1816], ["Ge", 0.1264, 0.1236, 0.1362], ["Ge", 0.3736, 0.3764, 0.1362], ["Ge", 0.1264, 0.6236, 0.1362], ["Ge", 0.3736, 0.8764, 0.1362], ["Ge", 0.6264, 0.1236, 0.1362], ["Ge", 0.8736, 0.3764, 0.1362], ["Ge", 0.6264, 0.6236, 0.1362], ["Ge", 0.8736, 0.8764, 0.1362], ["Ge", 0.997, 0.0049, 0.0884], ["Ge", 0.2541, 0.2454, 0.0887], ["Ge", 0.9981, 0.5014, 0.0898], ["Ge", 0.2471, 0.7522, 0.0897], ["Ge", 0.5061, 0.9955, 0.0903], ["Ge", 0.7476, 0.2528, 0.0871], ["Ge", 0.5137, 0.4879, 0.0887], ["Ge", 0.7483, 0.7522, 0.0885], ["Ge", 0.3885, 0.1199, 0.0426], ["Ge", 0.3775, 0.6139, 0.0499], ["Ge", 0.8509, 0.1081, 0.041], ["Ge", 0.8645, 0.6167, 0.0423], ["Si", 0.1165, 0.3657, 0.0483], ["Si", 0.1298, 0.886, 0.0447], ["Si", 0.6464, 0.3848, 0.0354], ["Si", 0.6439, 0.894, 0.0429], ["Si", 0.2814, 0.9754, 0.0003], ["Si", 0.2467, 0.4891, 0.0098], ["Si", 0.7652, 0.9805, 0.9737], ["Si", 0.7725, 0.5166, 0.9733], ["Ge", 0.9769, 0.258, 0.0021], ["Ge", 0.9788, 0.7787, 0.0035], ["Ge", 0.5458, 0.2139, 0.9937], ["Ge", 0.4869, 0.7705, 0.0107], ["O", 0.5119, 0.7249, 0.9469], ["Dy", 0.2535, 0.9225, 0.7458], ["O", 0.7479, 0.4861, 0.6515], ["O", 0.1017, 0.1606, 0.4729], ["O", 0.3399, 0.8402, 0.4777], ["O", 0.3923, 0.6882, 0.5799], ["Dy", 0.7453, 0.1087, 0.811], ["Si", 0.4402, 0.7066, 0.7057], ["O", 0.4179, 0.8695, 0.8891], ["O", 0.8659, 0.1201, 0.7591], ["O", 0.177, 0.7442, 0.6343], ["O", 0.8132, 0.653, 0.5688], ["O", 0.9608, 0.9651, 0.4981], ["O", 0.4901, 0.4454, 0.5009], ["Si", 0.0558, 0.6871, 0.7706], ["O", 0.9158, 0.52, 0.9606], ["Dy", 0.9115, 0.8534, 0.7012], ["Si", 0.266, 0.1804, 0.8162], ["O", 0.6448, 0.1122, 0.9622], ["O", 0.0648, 0.6169, 0.7236], ["O", 0.1708, 0.2867, 0.8208], ["Dy", 0.7292, 0.4427, 0.5708], ["Si", 0.1821, 0.8869, 0.6416], ["O", 0.2011, 0.0578, 0.7984], ["O", 0.3749, 0.8684, 0.9894], ["O", 0.4417, 0.6401, 0.8729], ["O", 0.7174, 0.7758, 0.7032], ["O", 0.163, 0.7782, 0.7846], ["O", 0.7619, 0.571, 0.743], ["O", 0.2331, 0.3396, 0.704], ["O", 0.0471, 0.1799, 0.7066], ["O", 0.3202, 0.4114, 0.9742], ["O", 0.7864, 0.3382, 0.8379], ["O", 0.2575, 0.0258, 0.9504], ["Dy", 0.8589, 0.7236, 0.8362], ["O", 0.7559, 0.7949, 0.4994], ["Dy", 0.0025, 0.7416, 0.5935], ["O", 0.3181, 0.3001, 0.4832], ["O", 0.0216, 0.5865, 0.807], ["O", 0.4497, 0.236, 0.9438], ["Si", 0.0418, 0.4345, 0.6013], ["O", 0.2815, 0.1019, 0.7132], ["Dy", 0.4471, 0.0469, 0.6713], ["O", 0.9377, 0.7751, 0.7696], ["Si", 0.4287, 0.4993, 0.8558], ["O", 0.3531, 0.5037, 0.8132], ["O", 0.5588, 0.2227, 0.4872], ["O", 0.3313, 0.6126, 0.7131], ["Dy", 0.7068, 0.6738, 0.6391], ["O", 0.5469, 0.1162, 0.7321], ["O", 0.0795, 0.9313, 0.6074], ["O", 0.125, 0.9092, 0.69], ["O", 0.8287, 0.2796, 0.6939], ["O", 0.6073, 0.2553, 0.7963], ["Si", 0.191, 0.2031, 0.6948], ["O", 0.539, 0.6726, 0.7432], ["O", 0.4049, 0.8457, 0.7072], ["Dy", 0.5424, 0.8191, 0.8263], ["Dy", 0.5103, 0.0742, 0.895], ["Dy", 0.1797, 0.5758, 0.665], ["O", 0.8672, 0.8814, 0.9886], ["O", 0.5701, 0.534, 0.5976], ["Dy", 0.9975, 0.0981, 0.6334], ["O", 0.267, 0.7155, 0.922], ["O", 0.188, 0.1805, 0.6427], ["Si", 0.4456, 0.593, 0.6123], ["Si", 0.9339, 0.0153, 0.891], ["O", 0.9544, 0.3476, 0.7567], ["Dy", 0.3435, 0.4393, 0.7491], ["Dy", 0.3185, 0.3053, 0.6126], ["Si", 0.6873, 0.6921, 0.7449], ["O", 0.3124, 0.9393, 0.629], ["O", 0.48, 0.9895, 0.5192], ["Dy", 0.986, 0.2848, 0.5282], ["O", 0.9399, 0.1125, 0.5639], ["Si", 0.9614, 0.5012, 0.9109], ["O", 0.6215, 0.6195, 0.4706], ["Dy", 0.643, 0.3163, 0.666], ["Si", 0.9207, 0.2248, 0.7302], ["Si", 0.8706, 0.0075, 0.5377], ["Si", 0.5055, 0.2311, 0.758], ["Dy", 0.8034, 0.2551, 0.9133], ["O", 0.1291, 0.336, 0.5777], ["O", 0.9142, 0.3961, 0.581], ["O", 0.851, 0.0487, 0.9348], ["O", 0.339, 0.1162, 0.8582], ["Si", 0.1442, 0.6571, 0.9413], ["O", 0.3721, 0.4138, 0.8929], ["O", 0.68, 0.2767, 0.5991], ["O", 0.0773, 0.0542, 0.8998], ["O", 0.4651, 0.2295, 0.6482], ["Si", 0.6436, 0.3333, 0.8402], ["O", 0.8812, 0.5664, 0.8757], ["Dy", 0.8948, 0.4823, 0.7024], ["O", 0.1365, 0.6558, 0.4726], ["O", 0.7819, 0.3249, 0.5079], ["O", 0.969, 0.361, 0.8979], ["O", 0.0398, 0.4312, 0.6542], ["O", 0.857, 0.8796, 0.5651], ["O", 0.874, 0.0057, 0.6671], ["O", 0.0475, 0.7595, 0.9502], ["O", 0.1705, 0.5958, 0.9874], ["O", 0.434, 0.2642, 0.5554], ["O", 0.0865, 0.5679, 0.5924], ["O", 0.0984, 0.5556, 0.9084], ["Si", 0.4472, 0.3075, 0.5065], ["O", 0.2206, 0.2473, 0.923], ["O", 0.7431, 0.0556, 0.5236], ["Dy", 0.998, 0.3933, 0.8233], ["O", 0.6348, 0.7926, 0.5784], ["Si", 0.6593, 0.7508, 0.9301], ["O", 0.9031, 0.7149, 0.651], ["O", 0.5418, 0.0068, 0.6115], ["O", 0.0789, 0.1438, 0.9803], ["O", 0.0099, 0.4451, 0.4941], ["O", 0.6764, 0.8899, 0.9441], ["O", 0.3754, 0.2358, 0.7837], ["Si", 0.4044, 0.7378, 0.9098], ["Dy", 0.4458, 0.8696, 0.577], ["Dy", 0.2463, 0.927, 0.848], ["O", 0.7198, 0.6487, 0.9595], ["O", 0.3459, 0.4964, 0.629], ["O", 0.5647, 0.4515, 0.8461], ["O", 0.5092, 0.353, 0.7295], ["O", 0.6735, 0.7411, 0.8792], ["O", 0.6107, 0.9942, 0.8424], ["O", 0.4968, 0.6721, 0.6573], ["O", 0.88, 0.1213, 0.8609], ["Dy", 0.597, 0.1309, 0.5633], ["O", 0.6251, 0.2294, 0.8771], ["O", 0.3746, 0.8824, 0.8028], ["Si", 0.3389, 0.3265, 0.9325], ["Si", 0.7543, 0.7768, 0.5512], ["Si", 0.155, 0.1242, 0.9374], ["O", 0.7021, 0.7607, 0.7913], ["O", 0.9268, 0.8868, 0.8696], ["O", 0.7206, 0.4086, 0.9449]]}, "structure_after_r2scan": {"lattice_angstrom": [[11.229, 0.0, 0.0], [0.0, 11.229, 0.0], [0.0, 0.0, 30.91]], "sites_fractional": [["Ge", 0.0171, 0.0311, 0.4505], ["Ge", 0.2275, 0.234, 0.4431], ["Ge", 0.0466, 0.5336, 0.4531], ["Ge", 0.2392, 0.7534, 0.4465], ["Ge", 0.4543, 0.9507, 0.4643], ["Ge", 0.7146, 0.2626, 0.461], ["Ge", 0.5189, 0.5162, 0.4498], ["Ge", 0.7198, 0.7284, 0.4493], ["Ge", 0.3708, 0.1026, 0.4104], ["Ge", 0.3682, 0.6214, 0.4071], ["Ge", 0.8512, 0.1303, 0.4141], ["Ge", 0.8784, 0.6233, 0.4115], ["Si", 0.1281, 0.3872, 0.4039], ["Si", 0.1229, 0.8883, 0.4049], ["Si", 0.6279, 0.3827, 0.4049], ["Si", 0.6101, 0.8757, 0.4114], ["Si", 0.2495, 0.9975, 0.3606], ["Si", 0.2525, 0.4988, 0.3604], ["Si", 0.7415, 0.9968, 0.366], ["Si", 0.7557, 0.5023, 0.3629], ["Ge", 0.9917, 0.2523, 0.3658], ["Ge", 0.9974, 0.7533, 0.3641], ["Ge", 0.4982, 0.246, 0.3655], ["Ge", 0.4983, 0.7498, 0.3633], ["Ge", 0.1264, 0.1236, 0.3179], ["Ge", 0.3736, 0.3764, 0.3179], ["Ge", 0.1264, 0.6236, 0.3179], ["Ge", 0.3736, 0.8764, 0.3179], ["Ge", 0.6264, 0.1236, 0.3179], ["Ge", 0.8736, 0.3764, 0.3179], ["Ge", 0.6264, 0.6236, 0.3179], ["Ge", 0.8736, 0.8764, 0.3179], ["Ge", 0.0014, 0.9986, 0.2715], ["Ge", 0.2486, 0.2514, 0.2715], ["Ge", 0.0014, 0.4986, 0.2715], ["Ge", 0.2486, 0.7514, 0.2715], ["Ge", 0.5014, 0.9986, 0.2715], ["Ge", 0.7486, 0.2514, 0.2715], ["Ge", 0.5014, 0.4986, 0.2715], ["Ge", 0.7486, 0.7514, 0.2715], ["Ge", 0.3736, 0.1236, 0.226], ["Ge", 0.3736, 0.6236, 0.226], ["Ge", 0.8736, 0.1236, 0.226], ["Ge", 0.8736, 0.6236, 0.226], ["Si", 0.1264, 0.3764, 0.226], ["Si", 0.1264, 0.8764, 0.226], ["Si", 0.6264, 0.3764, 0.226], ["Si", 0.6264, 0.8764, 0.226], ["Si", 0.2486, 0.9986, 0.1816], ["Si", 0.2486, 0.4986, 0.1816], ["Si", 0.7486, 0.9986, 0.1816], ["Si", 0.7486, 0.4986, 0.1816], ["Ge", 0.0014, 0.2514, 0.1816], ["Ge", 0.0014, 0.7514, 0.1816], ["Ge", 0.5014, 0.2514, 0.1816], ["Ge", 0.5014, 0.7514, 0.1816], ["Ge", 0.1264, 0.1236, 0.1362], ["Ge", 0.3736, 0.3764, 0.1362], ["Ge", 0.1264, 0.6236, 0.1362], ["Ge", 0.3736, 0.8764, 0.1362], ["Ge", 0.6264, 0.1236, 0.1362], ["Ge", 0.8736, 0.3764, 0.1362], ["Ge", 0.6264, 0.6236, 0.1362], ["Ge", 0.8736, 0.8764, 0.1362], ["Ge", 0.9984, 0.0057, 0.0891], ["Ge", 0.2572, 0.2469, 0.0898], ["Ge", 0.9977, 0.5042, 0.0893], ["Ge", 0.2494, 0.7496, 0.0901], ["Ge", 0.5063, 0.9937, 0.0909], ["Ge", 0.7449, 0.253, 0.0884], ["Ge", 0.5131, 0.4852, 0.0893], ["Ge", 0.747, 0.7504, 0.0881], ["Ge", 0.3915, 0.1228, 0.044], ["Ge", 0.3841, 0.6171, 0.0485], ["Ge", 0.8416, 0.1036, 0.0404], ["Ge", 0.8714, 0.6258, 0.0397], ["Si", 0.1327, 0.3826, 0.0484], ["Si", 0.1315, 0.8864, 0.0469], ["Si", 0.652, 0.3879, 0.0372], ["Si", 0.6461, 0.8951, 0.0431], ["Si", 0.2815, 0.979, 0.0059], ["Si", 0.2613, 0.4954, 0.0059], ["Si", 0.7709, 0.9979, 0.9677], ["Si", 0.8094, 0.5419, 0.9712], ["Ge", 0.0053, 0.2315, 0.0208], ["Ge", 0.9832, 0.7944, 0.0017], ["Ge", 0.5541, 0.2138, 0.9963], ["Ge", 0.4893, 0.7785, 0.0104], ["O", 0.5211, 0.7361, 0.9473], ["Dy", 0.2633, 0.9178, 0.7427], ["O", 0.7545, 0.4803, 0.6537], ["O", 0.1043, 0.1597, 0.4723], ["O", 0.3422, 0.8388, 0.479], ["O", 0.4045, 0.6812, 0.577], ["Dy", 0.7658, 0.1155, 0.8086], ["Si", 0.4502, 0.7003, 0.7033], ["O", 0.4378, 0.8738, 0.885], ["O", 0.881, 0.107, 0.7557], ["O", 0.1903, 0.7312, 0.6332], ["O", 0.8223, 0.6445, 0.5668], ["O", 0.9748, 0.959, 0.4984], ["O", 0.4965, 0.4388, 0.4998], ["Si", 0.0709, 0.6797, 0.7707], ["O", 0.949, 0.5472, 0.9547], ["Dy", 0.9278, 0.836, 0.699], ["Si", 0.287, 0.171, 0.8149], ["O", 0.6548, 0.1074, 0.9658], ["O", 0.0755, 0.6228, 0.7211], ["O", 0.1932, 0.278, 0.8203], ["Dy", 0.7356, 0.4377, 0.5662], ["Si", 0.1981, 0.8736, 0.6385], ["O", 0.2172, 0.0508, 0.7978], ["O", 0.3756, 0.8767, 0.9908], ["O", 0.4472, 0.6367, 0.8745], ["O", 0.734, 0.7606, 0.7008], ["O", 0.1728, 0.7777, 0.7859], ["O", 0.7744, 0.5629, 0.7463], ["O", 0.2413, 0.3366, 0.7066], ["O", 0.06, 0.1715, 0.7035], ["O", 0.3358, 0.4001, 0.9768], ["O", 0.7966, 0.3496, 0.8372], ["O", 0.2355, 0.0353, 0.96], ["Dy", 0.8573, 0.7441, 0.8334], ["O", 0.7634, 0.7908, 0.4986], ["Dy", 0.016, 0.7295, 0.591], ["O", 0.324, 0.2918, 0.4832], ["O", 0.0545, 0.567, 0.8032], ["O", 0.4644, 0.2291, 0.944], ["Si", 0.0458, 0.4228, 0.6016], ["O", 0.2938, 0.0982, 0.7131], ["Dy", 0.4583, 0.0449, 0.669], ["O", 0.9499, 0.7645, 0.7706], ["Si", 0.4354, 0.4977, 0.8561], ["O", 0.3585, 0.498, 0.8137], ["O", 0.5678, 0.2169, 0.4845], ["O", 0.3406, 0.6071, 0.7114], ["Dy", 0.7186, 0.6649, 0.6368], ["O", 0.5629, 0.1142, 0.7292], ["O", 0.0984, 0.9169, 0.603], ["O", 0.1385, 0.905, 0.6859], ["O", 0.8368, 0.2702, 0.6925], ["O", 0.6225, 0.2545, 0.7951], ["Si", 0.2046, 0.2002, 0.6942], ["O", 0.5506, 0.6601, 0.7395], ["O", 0.4166, 0.8395, 0.7065], ["Dy", 0.5559, 0.8304, 0.822], ["Dy", 0.529, 0.0757, 0.8921], ["Dy", 0.1874, 0.5635, 0.6643], ["O", 0.874, 0.9009, 0.9845], ["O", 0.5815, 0.5279, 0.5968], ["Dy", 0.0207, 0.0804, 0.6317], ["O", 0.2782, 0.7441, 0.9187], ["O", 0.2078, 0.1773, 0.6422], ["Si", 0.4559, 0.5878, 0.6105], ["Si", 0.9435, 0.0342, 0.8868], ["O", 0.9657, 0.3345, 0.7544], ["Dy", 0.3604, 0.4377, 0.7483], ["Dy", 0.3308, 0.3009, 0.609], ["Si", 0.6976, 0.682, 0.7429], ["O", 0.3281, 0.9278, 0.6274], ["O", 0.4896, 0.9858, 0.5179], ["Dy", 0.9891, 0.2769, 0.5278], ["O", 0.9518, 0.103, 0.5648], ["Si", 0.9799, 0.5318, 0.903], ["O", 0.6213, 0.6197, 0.4713], ["Dy", 0.6541, 0.3107, 0.6638], ["Si", 0.9326, 0.2134, 0.7267], ["Si", 0.8835, 0.9994, 0.5376], ["Si", 0.5218, 0.2273, 0.7559], ["Dy", 0.8266, 0.2807, 0.9067], ["O", 0.13, 0.3224, 0.5779], ["O", 0.9177, 0.3908, 0.5806], ["O", 0.8525, 0.0679, 0.9286], ["O", 0.3587, 0.1106, 0.8571], ["Si", 0.158, 0.6774, 0.9369], ["O", 0.3855, 0.4124, 0.8948], ["O", 0.6877, 0.2743, 0.5967], ["O", 0.0864, 0.057, 0.8989], ["O", 0.473, 0.2275, 0.6468], ["Si", 0.6541, 0.3364, 0.8383], ["O", 0.8832, 0.597, 0.8745], ["Dy", 0.9001, 0.4726, 0.7027], ["O", 0.1348, 0.6576, 0.4741], ["O", 0.7879, 0.3211, 0.5064], ["O", 0.9879, 0.391, 0.8912], ["O", 0.0455, 0.4204, 0.6545], ["O", 0.8694, 0.8706, 0.5643], ["O", 0.8933, 0.99, 0.665], ["O", 0.0634, 0.7773, 0.9508], ["O", 0.1937, 0.5947, 0.9773], ["O", 0.4463, 0.256, 0.5532], ["O", 0.0959, 0.5546, 0.5928], ["O", 0.112, 0.5939, 0.8981], ["Si", 0.4559, 0.2998, 0.5041], ["O", 0.2355, 0.2453, 0.9226], ["O", 0.7574, 0.05, 0.523], ["Dy", 0.0293, 0.3816, 0.8184], ["O", 0.6469, 0.7868, 0.5782], ["Si", 0.6676, 0.7616, 0.9275], ["O", 0.9165, 0.7025, 0.648], ["O", 0.5534, 0.0046, 0.6096], ["O", 0.0479, 0.1861, 0.9674], ["O", 0.0188, 0.4412, 0.4957], ["O", 0.6839, 0.9021, 0.9398], ["O", 0.3937, 0.2282, 0.7825], ["Si", 0.4187, 0.7453, 0.9075], ["Dy", 0.4601, 0.8635, 0.5749], ["Dy", 0.2585, 0.9128, 0.8442], ["O", 0.7397, 0.6645, 0.9552], ["O", 0.3569, 0.4904, 0.6274], ["O", 0.5713, 0.4511, 0.8453], ["O", 0.5231, 0.3502, 0.7282], ["O", 0.6735, 0.7516, 0.8765], ["O", 0.6295, 0.0017, 0.8385], ["O", 0.5055, 0.6686, 0.6548], ["O", 0.9066, 0.1465, 0.8567], ["Dy", 0.6092, 0.1262, 0.5608], ["O", 0.6424, 0.236, 0.8773], ["O", 0.3863, 0.8779, 0.799], ["Si", 0.355, 0.3213, 0.9332], ["Si", 0.7651, 0.7704, 0.5501], ["Si", 0.1529, 0.1342, 0.9369], ["O", 0.7083, 0.7632, 0.7869], ["O", 0.9221, 0.909, 0.8645], ["O", 0.7616, 0.419, 0.951]]}, "definitions": "The barrier for holes is the channel's valence edge less the insulator's, and that for electrons is the insulator's conduction edge less the channel's. By our own rule, the glass's valence edge passes over one filled level for every 20 anions, which in oxides usually puts it 0.2 to 0.7 eV under the highest, and with nitrogen can put it further. Its conduction edge passes over up to as many empty levels that are spread over fewer than ten atoms.", "run_times": ["r²SCAN and HSE06 on the channel's crystal in our DFT code (8 atoms): 227 s on 16 vCPUs (AMD EPYC).", "melt, quench and vibrations of the glass with PET-MAD, 6 runs (110 atoms): 1,764 to 3,794 s each on 4 vCPUs (AMD EPYC).", "r²SCAN relaxation of the glass in our DFT code, 6 runs (110 atoms): 126 to 556 s each on 16 vCPUs (AMD EPYC, Intel Xeon).", "levels of the glass in our DFT code, once with HSE06 and twice with dielectric-dependent PBE0, 6 runs (110 atoms): 210 to 660 s each on 16 vCPUs (AMD EPYC, Intel Xeon).", "melt and quench of the insulator on the channel with PET-MAD, 10 runs (225 atoms): 1,137 to 1,587 s each on 16 vCPUs (AMD EPYC).", "r²SCAN relaxation of the stack in our DFT code, 10 runs (225 atoms): 158 to 414 s each on 16 vCPUs (AMD EPYC, Intel Xeon)."]}